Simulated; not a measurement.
{"formula": "TlBiTe2", "space_group": "R-3m", "property": "orbital make-up of the electronic states", "method": {"name": "r²SCAN+rVV10, with Löwdin's projections of the states", "program": "our DFT code", "known_error": "In our tests on 61 crystals, our DFT code and VASP agreed within 0.05 eV on a centre and 1 point on a share nine times in ten, but another choice of orbitals often changes a share by 10 to 60% of itself, and typically moves a centre by 0.1 eV, or by 0.3 for an early metal's d and 0.7 for a metal's p."}, "notes": ["Our DFT code projects the states on free atoms' orbitals, made orthogonal by Löwdin's method, and our own script averages over energy, so counts and shares are approximate.", "A shell's centre is the mean energy of the middle 80% of its filled states, over all its element's atoms, and its marks are the means around their 10% and 90% points. Its count includes its share of the bonds, so a formally empty shell has one too.", "Energies are from the valence-band top, and states are counted down to −17 eV. A shell may have gaps between its marks, so its centre is a mean and needn't be a level. Weight in a distant band can pull a mark far out, and the centre too.", "The shares of the highest filled and the lowest empty state are means over any states that are degenerate with them. Those within 0.3 eV can differ, since a flatter band nearby can outweigh that state.", "The rest of the states lies in shells that aren't named, such as most elements' outer s, or in no orbital, as between the atoms.", "These states are calculated without spin–orbit coupling, which would split Bi 6p, Te 5p and Tl 6p, and could mix or swap the make-up of the band edges.", "The remaining notes are on the crystal's structure and ground state.", "Without spin–orbit coupling, the gap in r²SCAN+rVV10 of a compound of Pb, Bi or Po can be far wider than the real one, as it is in PbTe and Bi₂Te₃.", "With spin–orbit coupling a gap in r²SCAN+rVV10 is usually too narrow, so it needn't be nearer the real one than the gap without."], "structure": {"cell": {"a": 4.522, "c": 23.504}, "sites": [["Tl", "3a", 0, 0, 0], ["Bi", "3b", 0, 0, 0.5], ["Te", "6c", 0, 0, 0.242]], "relaxed_in": "r²SCAN+rVV10", "starting_structure": "a calculated one from the Materials Project"}, "values": {"filled_shells": {"Tl 6s": {"electrons_per_atom": 1.9, "centre_eV": -5.07, "lower_mark_eV": -6.4, "upper_mark_eV": -1.0}, "Tl 6p": {"electrons_per_atom": 1.2, "centre_eV": null, "lower_mark_eV": null, "upper_mark_eV": -1.2}, "Bi 6s": {"electrons_per_atom": 2.0, "centre_eV": -10.89, "lower_mark_eV": -12.9, "upper_mark_eV": -4.8}, "Bi 6p": {"electrons_per_atom": 2.6, "centre_eV": null, "lower_mark_eV": null, "upper_mark_eV": -1.9}, "Te 5s": {"electrons_per_atom": 1.8, "centre_eV": -10.85, "lower_mark_eV": -12.4, "upper_mark_eV": -7.9}, "Te 5p": {"electrons_per_atom": 4.4, "centre_eV": -2.29, "lower_mark_eV": -5.2, "upper_mark_eV": -0.8}}, "shares_within_0.3_eV_of_the_valence_band_top_percent": {"Te 5p": 61, "Tl 6s": 20, "Bi 6p": 10, "Te 5s": 3, "Tl 6p": 2, "Bi 6s": 2, "the rest": 2}, "shares_within_0.3_eV_of_the_conduction_band_bottom_percent": {"Bi 6p": 47, "Te 5s": 17, "Te 5p": 16, "Tl 6p": 15, "Tl 6s": 1, "the rest": 3}, "shares_of_the_highest_filled_state_percent": {"Te 5p": 66, "Tl 6s": 23, "Bi 6s": 8, "Te 5s": 1, "the rest": 3}, "shares_of_the_lowest_empty_state_percent": {"Bi 6p": 54, "Te 5s": 21, "Tl 6p": 16, "Te 5p": 7, "the rest": 3}}, "ground_state": {"method": "r²SCAN+rVV10", "program": "our DFT code", "energy_above_hull_meV_per_atom": 0, "magnetic_order": "none"}, "notes_on_the_results": {"notes": ["Part of Tl 6p lies far down, among the s bands, which pull its lower mark down to −11.5 eV, and can pull its centre too, which comes out at −4.01 eV, so neither is given as a value.", "Part of Bi 6p lies far down, among the s bands, which pull its lower mark down to −8.8 eV, and can pull its centre too, which comes out at −3.61 eV, so neither is given as a value."]}, "run_times": {"this_property": ["Our DFT code, r²SCAN+rVV10 single point with density of states (4 atoms, 8×8×8 k-mesh, 14×14×14 k-mesh for the density of states): 9 s on 16 vCPUs (AMD EPYC)."]}}